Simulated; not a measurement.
{"formula": "C9H11ClCuN6", "space_group": "Pmn2_1", "property": "band gap and magnetic moments under pressure", "method": {"name": "r²SCAN+rVV10, from cells of slightly less and more volume with the shape and atoms relaxed, at 0 K", "program": "dft", "known_error": "In our tests of r²SCAN on nine mostly stiff crystals without moments, the gap's dE/d ln V was on average 1.0 eV from the measured one and its dE/dP 7 meV per GPa, though a soft crystal's error per GPa can be many times that, and those tests say nothing of a magnet's slopes."}, "notes": ["Its molecules, chains or layers are only weakly bound to one another, so the modulus, and any slope per GPa, is rough.", "The remaining notes are on the crystal's structure and ground state.", "r²SCAN binds monovalent Cu in halides too weakly against divalent Cu and the metal, by 0.3 to 0.5 eV for each Cu atom in our tests against measurement. So it makes the real CuCl, CuBr and CuI unstable, and halides with less Cu too stable.", "Without a U, the gap in r²SCAN+rVV10 of a compound with moments on an open d shell can be several times too narrow.", "r²SCAN+rVV10 can choose the wrong magnetic order, or give one to a crystal that really has none."], "caution": "Some of these results are doubtful; see the notes after them.", "structure": {"cell": {"a": 13.534, "b": 6.072, "c": 7.02}, "sites": [["Cu", "2a", 0, 0.1819, -0.0036], ["C", "2a", 0, 0.5679, 0.2264], ["C", "2a", 0, 0.6836, 0.9349], ["C", "2a", 0, 0.7937, 0.2285], ["C", "4b", 0.1943, 0.6948, 0.5435], ["C", "4b", 0.2079, 0.0225, 0.0961], ["C", "4b", 0.2106, 0.3614, 0.0009], ["N", "2a", 0, 0.5003, 0.0406], ["N", "2a", 0, 0.8652, 0.0432], ["N", "4b", 0.1498, 0.1838, 0.0346], ["N", "4b", 0.1977, 0.9095, 0.6039], ["H", "2a", 0, 0.4502, 0.3419], ["H", "2a", 0, 0.6846, 0.7813], ["H", "2a", 0, 0.9088, 0.3461], ["H", "4b", 0.1269, 0.6012, 0.5368], ["H", "4b", 0.1377, 1.0061, 0.6364], ["H", "4b", 0.1842, 0.8601, 0.138], ["H", "4b", 0.182, 0.5148, 0.9475], ["Cl", "2a", 0, 0.1967, 0.6348]], "relaxed_in": "r²SCAN+rVV10", "starting_structure": "a measured one from the Crystallography Open Database"}, "values": {"gap_slope_with_pressure_meV_per_GPa": -15.4, "gap_slope_with_log_volume_eV": 0.22, "least_direct_gap_slope_with_log_volume_eV": 0.1, "log_moment_slope_with_log_volume": null, "hydrostatic_bulk_modulus_GPa": 14.3}, "ground_state": {"method": "r²SCAN+rVV10", "program": "dft", "energy_above_hull_meV_per_atom": 191, "band_gap_eV": 1.92, "magnetic_order": "antiferromagnetic"}, "notes_on_the_results": {"notes": ["With 2% less and more volume (steps of 0.02 in ln V), and the shape and atoms relaxed, in the same magnetic order, the pressure changes by +0.31 and −0.26 GPa, which is a bulk modulus of 14.3 GPa. Each 1% of volume changes a by 0.28%, b by 0.05% and c by 0.67%.", "The r²SCAN+rVV10 gap changes by −5 meV when squeezed and by +4 meV when stretched, so dE/d ln V is 0.22 eV and dE/dP is −15.4 meV per GPa.", "The least direct gap changes by −2 meV when squeezed and by +2 meV when stretched, so its dE/d ln V is 0.10 eV and its dE/dP is −7.1 meV per GPa.", "The moments are too weak for a slope, at 0.040 μB per atom. From the squeezed cell to the stretched one, the integral of the spin density's size is 0.040, 0.040 and 0.040 μB per atom.", "A slope of under 1 eV in the volume is within the method's error, so even its sign is unsure.", "The remaining notes are on the crystal's structure and ground state.", "Its volume ends 5% smaller than in the measured structure from which it began. The calculation leaves out thermal and zero-point expansion."]}, "run_times": {"this_property": ["r²SCAN+rVV10 relaxation in a fixed cell, 8 runs (112 atoms, 32 k-points, spin-polarised): from 2.2 min (4 steps) to 5.4 min (8 steps) on 16 vCPUs (AMD EPYC), summing to 26 min.", "r²SCAN+rVV10 single point with band energies, 3 runs (112 atoms, 32 k-points, spin-polarised): from 64 s (bands at 9 k-points) to 97 s (bands at 19 k-points) on 16 vCPUs (AMD EPYC), summing to 3.9 min.", "Together these used 8.0 vCPU-hours."]}}